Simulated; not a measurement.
{"formula": "LaNiRhSnSb", "space_group": "P4/nmm", "property": "orbital make-up of the electronic states", "method": {"name": "r²SCAN, with Löwdin's projections of the states", "program": "our DFT code", "known_error": "In our tests on 61 crystals, our DFT code and VASP agreed within 0.05 eV on a centre and 1 point on a share nine times in ten, but another choice of orbitals often changes a share by 10 to 60% of itself, and typically moves a centre by 0.1 eV, or by 0.3 for an early metal's d and 0.7 for a metal's p."}, "notes": ["Our DFT code projects the states on free atoms' orbitals, made orthogonal by Löwdin's method, and our own script averages over energy, so counts and shares are approximate.", "A shell's centre is the mean energy of the middle 80% of its filled states, over all its element's atoms, and its marks are the means around their 10% and 90% points. Its count includes its share of the bonds, so a formally empty shell has one too.", "Energies are from the Fermi level, and states are counted down to −12 eV, or −17 for La 5d, Sn 5s, Sn 5p, Sb 5s and Sb 5p. A shell may have gaps between its marks, so its centre is a mean and needn't be a level. Weight in a distant band can pull a mark far out, and the centre too.", "Densities of states are of both spins, and are converged to about 5%, except beside narrow peaks and in dips. Those at the Fermi level are averaged over about 0.1 eV, so beside a steep edge they take in its tail.", "The rest of the states lies in shells that aren't named, such as most elements' outer s, or in no orbital, as between the atoms. Most metals' empty p shells aren't projected on, so their neighbours' counts and shares take in part of that weight.", "The d shell of La is wide enough to take in part of the neighbours' states, so its weight in the filled states and at the Fermi level can be too high.", "The f shell of La is empty in the free atom, so its count is mixed in from other states, and its weight in the filled states and at the Fermi level depends much on the projection.", "These states are calculated without spin–orbit coupling, which would split Sb 5p and Sn 5p."], "values": {"filled_shells": {"La 5d": {"electrons_per_atom": 2.2, "centre_eV": -2.63, "lower_mark_eV": -7.5, "upper_mark_eV": -0.3}, "La 4f": {"electrons_per_atom": 0.2, "centre_eV": -1.78, "lower_mark_eV": -4.7, "upper_mark_eV": -0.3}, "Ni 3d": {"electrons_per_atom": 8.9, "centre_eV": -2.1, "lower_mark_eV": -3.5, "upper_mark_eV": -1.1}, "Rh 4d": {"electrons_per_atom": 8.4, "centre_eV": -2.46, "lower_mark_eV": -3.9, "upper_mark_eV": -1.3}, "Sn 5s": {"electrons_per_atom": 1.3, "centre_eV": -7.94, "lower_mark_eV": -8.6, "upper_mark_eV": -4.5}, "Sn 5p": {"electrons_per_atom": 2.7, "centre_eV": -2.93, "lower_mark_eV": -4.5, "upper_mark_eV": -0.7}, "Sb 5s": {"electrons_per_atom": 1.6, "centre_eV": -10.0, "lower_mark_eV": -12.0, "upper_mark_eV": -4.4}, "Sb 5p": {"electrons_per_atom": 3.4, "centre_eV": -3.91, "lower_mark_eV": -7.1, "upper_mark_eV": -1.1}}, "states_at_the_fermi_level_per_eV_per_atom": 0.72, "mean_states_per_eV_per_atom_in_ranges_from_the_fermi_level": {"−1.5 to 0 eV": 0.67, "−0.3 to 0 eV": 0.57, "0 to 0.3 eV": 0.64, "0 to 1.5 eV": 0.52}, "shares_at_the_fermi_level_percent": {"La 5d": 24, "Rh 4d": 21, "Ni 3d": 19, "Sn 5p": 13, "Sb 5p": 11, "La 4f": 3, "Sb 5s": 3, "Sn 5s": 1, "the rest": 6}, "states_at_the_fermi_level_per_eV_per_atom_of_its_element": {"La 5d": 0.86, "La 4f": 0.11, "Ni 3d": 0.7, "Rh 4d": 0.74, "Sn 5s": 0.04, "Sn 5p": 0.47, "Sb 5s": 0.094, "Sb 5p": 0.38}}, "structure": {"origin_choice": 2, "cell": {"a": 4.537, "c": 10.186}, "sites": [["La", "2c", 0.25, 0.25, 0.2474], ["Ni", "2c", 0.25, 0.25, 0.6131], ["Rh", "2a", 0.75, 0.25, 0], ["Sn", "2c", 0.25, 0.25, 0.8634], ["Sb", "2b", 0.75, 0.25, 0.5]], "relaxed_in": "r²SCAN", "starting_structure": "a calculated one from the Open Quantum Materials Database"}, "ground_state": {"method": "r²SCAN", "program": "our DFT code", "energy_above_hull_meV_per_atom": 67, "magnetic_order": "none"}, "notes_on_the_results": {"notes": ["Within 1.5 eV of the Fermi level the density of states, per eV and atom and averaged over about 0.1 eV, is highest (1.30) at −1.45 eV. Within 1.5 eV of the Fermi level it is lowest (0.39) at +1.45 eV."]}, "run_times": {"this_property": ["Our DFT code, r²SCAN single point with density of states (10 atoms, 256 k-points, 1,575-point k-mesh for the density of states): 33 s on 16 vCPUs (Intel Xeon)."]}}